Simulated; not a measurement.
{"formula": "TaRu3", "space_group": "P-6m2", "property": "thermal expansion", "method": {"name": "the quasi-harmonic approximation to first order (Grüneisen's relation), by finite displacements in r²SCAN", "program": "The DFT code for the forces and stresses, with our own scripts for the phonons and their sums", "known_error": "In our test of r²SCAN on 24 metals, mostly elements, the mean coefficient near 300 K was typically 10% from the measured one, and nine in ten were within 27%, while along an axis r²SCAN and PBEsol differed by up to 7 × 10⁻⁶/K in seven metals, and by 17 in a layered one."}, "notes": ["The phonons are frozen waves at 2 special wavevectors, in supercells of up to 16 atoms, with the crystal pulled and pushed by up to 0.8%.", "The modes and the stiffness are kept as at 0 K, so above 300 K a real crystal's coefficient usually rises further than these do.", "The full quasi-harmonic approximation, which lets the crystal soften as it swells, is no surer than the first order. Here the full approximation takes each frequency as a straight line in the strain. In our test on seven cubic crystals, a fifth to a third of its rise over the first-order value came from that simplification.", "In our test, a finer set of wavevectors typically moved the Grüneisen parameter of a group of modes by under 0.1, but by up to 0.4, and its mean frequency by up to 6%.", "The listed modes are at the volume of 0 K, and their Grüneisen parameters are for pressure from all sides. A single mode's is less sure than a group's, above all at a low frequency.", "In a metal the axes are much less sure than their mean.", "Left out are defects, melting and other changes of phase, and any anharmonicity beyond the modes' shift with strain.", "A mean coefficient is over the directions, and at one temperature unless a range is named. The bulk moduli are Reuss's bound. Those at 0 and 300 K are the static lattice's at those temperatures' volumes, so they have only the softening that comes from swelling. The modes are grouped by frequency, and their Grüneisen parameters are weighted by heat capacity. Those, the thermal pressures and any compliances are at the volume of 0 K with zero-point motion, and the mean coefficient is the thermal pressure over three times the modulus there.", "Wavevectors q are in the reciprocal axes of the conventional cell.", "The values leave out spin–orbit coupling."], "caution": "The crystal's structure or ground state is in some doubt; see the notes after the results.", "structure": {"cell": {"a": 2.754, "c": 8.909}, "sites": [["Ta", "1a", 0, 0, 0], ["Ru", "1b", 0, 0, 0.5], ["Ru", "2h", "1/3", "2/3", 0.2661]], "relaxed_in": "r²SCAN", "starting_structure": "an ordered model of a disordered alloy, made by putting other elements into a structure from the Materials Project or the Crystallography Open Database and relaxing it with the learned potential PET-OMat"}, "values": {"mean_linear_expansion_at_300_K_1e-6_per_K": 6.3, "expansion_by_axis_at_300_K_1e-6_per_K": {"a": 11.3, "b": 11.3, "c": -3.5}, "thermal_pressure_by_axis_at_300_K_MPa_per_K": {"a": 6.9, "b": 6.9, "c": 1.9}, "compliances_at_0_K_per_TPa": {"S11 + S12": 1.79, "S13": -0.56, "S33": 2.22}, "mean_linear_expansion_by_temperature_1e-6_per_K": {"100 K": 4.2, "200 K": 5.9, "300 K": 6.3, "400 K": 6.5, "500 K": 6.6, "700 K": 6.7, "1000 K": 6.8, "1300 K": 6.9}, "mean_linear_expansion_from_300_to_1000_K_1e-6_per_K": 6.7, "fully_quasi_harmonic_expansion_at_300_K_1e-6_per_K": 6.7, "electrons_part_of_expansion_1e-6_per_K": 0.1, "mean_gruneisen_parameter_at_300_K": 1.94, "mean_frequency_by_third_of_the_modes_cm-1": {"lowest": 108, "middle": 165, "highest": 220}, "gruneisen_parameter_by_third_of_the_modes": {"lowest": 1.8, "middle": 2.2, "highest": 1.9}, "part_of_mean_expansion_by_third_of_the_modes_1e-6_per_K": {"lowest": 2.0, "middle": 2.4, "highest": 1.9}, "thermal_pressure_at_300_K_MPa_per_K": 5.3, "zero_point_swelling_percent_of_volume": 0.24, "volume_at_300_K_Å3_per_atom": 14.73, "density_at_300_K_g_per_cm3": 13.65, "static_bulk_modulus_GPa": 283, "bulk_modulus_at_0_K_GPa": 280, "bulk_modulus_at_300_K_GPa": 276, "heat_capacity_at_constant_pressure_at_300_K_J_per_K_mol_atoms": 24.5, "specific_heat_at_300_K_J_per_g_K": 0.203, "electrons_part_of_heat_capacity_J_per_K_mol_atoms": 0.7, "calculated_wavevectors": [{"at": "q = (1/4, 0, 0)", "percent_of_zone": 50.0, "modes_as_cm-1_and_gruneisen_parameter": [[51, 1.3], [85, 1.9], [110, 1.9], [127, 1.7], [139, 2.0], [141, 1.6], [153, 2.1], [177, 2.36], [197, 2.33], [201, 1.31], [234, 1.93], [239, 1.83]]}, {"at": "q = (1/4, 1/4, 0)", "percent_of_zone": 50.0, "modes_as_cm-1_and_gruneisen_parameter": [[97, 2.0], [115, 1.6], [141, 2.2], [152, 2.1], [157, 2.8], [174, 2.48], [176, 2.38], [191, 1.93], [204, 1.9], [220, 1.99], [226, 1.78], [237, 2.03]]}]}, "ground_state": {"method": "r²SCAN", "program": "dft", "energy_above_hull_meV_per_atom": 311, "magnetic_order": "none"}, "notes_on_the_results": {"notes": ["The wavevectors were chosen by the learned potentials PET-OMAD and PET-MAD, which give 7.2 and 6.1 × 10⁻⁶/K for the mean coefficient, on structures that the potentials relaxed and DFT didn't. In our tests such a set typically missed a denser one's mean coefficient by 1%, and one time in ten by 4%, and an axis by three times as much.", "No mode at these wavevectors has a negative Grüneisen parameter.", "In DFT the crystal has no imaginary mode at the wavevectors that were calculated for these numbers, near the volume that zero-point motion gives it. The electrons are smeared by 0.25 eV, which can hide an instability that comes from states near the Fermi level. The crystal is stable throughout the zone in the learned potentials PET-OMAD, PET-MAD and PET-OMat, on structures that the potentials relaxed and DFT didn't.", "A separate calculation of its harmonic spectrum, by frozen waves, found no imaginary mode at its own wavevectors.", "The remaining notes are on the crystal's structure and ground state.", "Another structure of this formula, one from the Materials Project in space group Pm-3m, lies 246 meV per atom below the crystal."]}, "run_times": {"this_property": ["The learned potential PET-OMAD, relaxation, and quasi-harmonic phonons in supercells (4-atom unit cell): 55 s on 4 vCPUs (AMD EPYC).", "The learned potential PET-MAD, relaxation, and quasi-harmonic phonons in supercells (4-atom unit cell): 83 s on 4 vCPUs (AMD EPYC).", "The learned potential PET-OMat, relaxation, and quasi-harmonic phonons in supercells (4-atom unit cell): 58 s on 4 vCPUs (AMD EPYC).", "r²SCAN single point, 12 runs (4 atoms, 3,087 k-points): 17 to 25 s each on 4 vCPUs (AMD EPYC), summing to 4.0 min.", "r²SCAN single point, 32 runs (16 atoms): from 17 s to 31 s (both of those: 112 k-points) on 16 vCPUs (AMD EPYC), summing to 11 min.", "Together these used 3.5 vCPU-hours."]}}